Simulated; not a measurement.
{"formula": "Ni12Cu2Si7", "space_group": "P-6", "property": "electric field gradients and quadrupole couplings", "method": {"name": "r²SCAN", "program": "our DFT code", "known_error": "In our tests on 74 crystals, 83 quadrupole couplings of various elements lay typically 10% from the measured ones, and within 25% four times in five, though small ones can be far off."}, "notes": ["The gradients are for atoms at rest. Vzz is the tensor's principal value of largest size. A coupling is the size of eQVzz/h, for the isotope's tabulated quadrupole moment Q (Stone, IAEA, INDC(NDS)-0833, 2021). A site's number counts its element's sites in the structure's order.", "The gradient at Ni1, Ni2, Ni3 and Ni4 is less sure than the known error says. In our repeats of gradients over 0.3 × 10²¹ V/m² that passed our other checks, our DFT code's and VASP's sizes differed by over a quarter at 17 of 48 sites of Ni and 12 of 44 of Ir, against 4% of all others."], "caution": "Some of these results are doubtful; see the notes after them.", "structure": {"cell": {"a": 9.948, "c": 2.681}, "sites": [["Ni", "3j", 0.1275, 0.4202, 0], ["Ni", "3j", 0.4092, 0.2442, 0], ["Ni", "3k", 0.0475, 0.7992, 0.5], ["Ni", "3k", 0.5129, 0.0981, 0.5], ["Cu", "1a", 0, 0, 0], ["Cu", "1d", "1/3", "2/3", 0.5], ["Si", "1e", "2/3", "1/3", 0], ["Si", "3j", 0.0847, 0.625, 0], ["Si", "3k", 0.2482, 0.0416, 0.5]], "relaxed_in": "r²SCAN", "starting_structure": "a calculated one from the Alexandria database"}, "values": {"sites": {"Ni1": {"Vzz_1e21_V_per_m2": -2.83, "asymmetry": 0.96, "isotope": "61Ni", "quadrupole_coupling_size_MHz": 11.1, "highest_NQR_line_MHz": 6.33}, "Ni2": {"Vzz_1e21_V_per_m2": 2.7, "asymmetry": 0.83, "isotope": "61Ni", "quadrupole_coupling_size_MHz": 10.6, "highest_NQR_line_MHz": 5.87}, "Ni3": {"Vzz_1e21_V_per_m2": 2.86, "asymmetry": 0.78, "isotope": "61Ni", "quadrupole_coupling_size_MHz": 11.2, "highest_NQR_line_MHz": 6.15}, "Ni4": {"Vzz_1e21_V_per_m2": 2.43, "asymmetry": 0.37, "isotope": "61Ni", "quadrupole_coupling_size_MHz": 9.54, "highest_NQR_line_MHz": 4.88}, "Cu1": {"Vzz_1e21_V_per_m2": -0.31, "asymmetry": 0.0, "Vzz_axis": "along c (towards a neighbouring Cu)", "isotope": "63Cu", "quadrupole_coupling_size_MHz": 1.65, "highest_NQR_line_MHz": 0.823}, "Cu2": {"Vzz_1e21_V_per_m2": -0.14, "asymmetry": 0.0, "Vzz_axis": "along c (towards a neighbouring Cu)", "isotope": "63Cu", "quadrupole_coupling_size_MHz": 0.734, "highest_NQR_line_MHz": 0.367}, "Si1": {"Vzz_1e21_V_per_m2": 5.15, "asymmetry": 0.0}, "Si2": {"Vzz_1e21_V_per_m2": 4.47, "asymmetry": 0.77}, "Si3": {"Vzz_1e21_V_per_m2": -4.54, "asymmetry": 0.78}}}, "ground_state": {"method": "r²SCAN", "program": "our DFT code", "energy_above_hull_meV_per_atom": 26, "magnetic_order": "none"}, "notes_on_the_results": {"notes": ["At Cu2, a coarser mesh of k-points changes the gradient by 13%.", "By Löwdin's projections, Cu1's d orbitals hold 9.71 electrons, and dxy + dx²−y² − (dxz + dyz)/2 − dz² is +0.01, with z along the axis of Vzz; Cu2's d orbitals hold 9.71 electrons, and dxy + dx²−y² − (dxz + dyz)/2 − dz² is +0.01, with z along the axis of Vzz. These counts move charge from anions to cations, so they compare only between sites with like neighbours, and to about 0.03 electron. A positive imbalance makes Vzz more positive, but uneven p orbitals, which aren't counted, often outweigh it.", "At Ni1, Ni2, Ni3, Ni4, Si1, Si2 and Si3, a coarser mesh of k-points may change the gradient by up to a quarter, or by 0.04 × 10²¹ V/m² where it is small.", "Where the asymmetry is near 1, Vzz's sign and axis say little."]}, "run_times": {"this_property": ["Our DFT code, r²SCAN single point with electric field gradients, 2 runs (21 atoms): 47 s (450 k-points) and 1.9 min (1,176 k-points) on 16 vCPUs (Intel Xeon).", "Our DFT code, r²SCAN single point (21 atoms, 450 k-points): 63 s on 16 vCPUs (AMD EPYC).", "Together these used 59 vCPU-minutes."]}}